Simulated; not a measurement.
{"material": "amorphous Al₀.₅Sc₀.₅O₀.₉₁N₀.₃₉ on 4H-SiC", "family": "amorphous insulators on GaN and silicon carbide", "design": {"channel": "4H-SiC", "host": "Al", "guest": "Sc", "share": 0.5, "nitrogen": 0.3}, "what": "one periodic stack of amorphous Al₀.₅Sc₀.₅O₀.₉₁N₀.₃₉ and 4H-SiC(0001), with two interfaces", "formula": "Al24Sc24C120H24N22O51Si120", "method": "Quenched from the melt with the learned potential PET-MAD, and partly relaxed in r²SCAN with the channel's inner planes held. The barriers use this stack's line-up, HSE06 edges for the channel, and dielectric-dependent PBE0 edges for the vibrating glass. The channel is two mirrored halves, whose backs are capped with hydrogen and face each other across a gap.", "check_against_measurements": {"summary": "Barriers for holes were compared with 18 photoemission values from three groups, mostly of simple oxides on GaN. A change of insulator within one group's values was 0.63 eV off, against 1.03 eV for predicting no change, but among the metal oxides alone it was hardly better than predicting no change. Barriers for electrons failed the same check (1.6 eV off, no better than no change), and oxynitrides, the interface's own dipole and the other properties are unchecked.", "properties": {"barrier for holes": {"bar": "missed, with an error in a change of 0.63 eV, where 0.5 was allowed and predicting no change gives 1.03", "least_change_taken_as_resolved": "0.65 eV"}}, "failed": {"barrier for electrons": "an error in a change of 1.63 eV, against a bar of 0.50 and 1.60 for predicting no change"}}, "known_limit": "Against 12 measured cases on GaN and SiC, ten of this method's conduction edges were within about 0.8 eV, as often high as low. MgO's was about 3 eV too low, and that of an oxide of Al and Ti 1.5 eV too high. So a change in the barrier for electrons between insulators was no better than predicting none.", "caveats": ["By our own rule, a cell is partly crystallised if its cations' strongest Bragg peak is over half a perfect crystal's. Glassy ones have 0.15 to 0.4 of it, and some lie between.", "The hybrid's gaps of these glasses can miss those of real films by about 2 eV either way. Silica's is 9.9 eV against a measured 8.9 (Afanas'ev and Stesmans, 2000), and MgO's barriers on GaN are 2.3 eV for holes and 0.1 for electrons, against a measured 1.2 and 2.8 (Supardan and colleagues, 2019)."], "against_photoemission": "This very pair wasn't compared. In the check's Al₂O₃ on 4H-SiC, the insulator's conduction edge over the channel's valence edge is 0.82 eV below one group's measured value, and the barrier for holes is 0.71 eV above one group's measured value. In the check's Al₂Hf₂O₇ on 4H-SiC, the insulator's conduction edge over the channel's valence edge is 0.24 eV below one group's measured value, and the barrier for holes is 1.01 eV above one group's measured value. Nitrogen moves the valence edge, and this design may miss by another amount.", "quench_ps": 13.8, "partly_crystallised": false, "strongest_bragg_peak_of_the_cations": 0.432, "barriers_ev": {"electrons": 0.23, "holes": 1.514}, "r2scan_gap_at_one_k_point_ev": 2.173, "largest_force_left_ev_angstrom": 0.192, "structure_from_learned_potential": {"lattice_angstrom": [[9.228, 5.328, 0.0], [-9.228, 5.328, 0.0], [0.0, 0.0, 45.403]], "sites_fractional": [["Si", 0.9996, 0.5013, 0.6037], ["Si", 0.1655, 0.8341, 0.6025], ["Si", 0.0002, 0.9971, 0.6034], ["Si", 0.1656, 0.3303, 0.6048], ["Si", 0.3318, 0.6692, 0.6041], ["Si", 0.3321, 0.1665, 0.6046], ["Si", 0.4994, 0.4986, 0.6027], ["Si", 0.6669, 0.8346, 0.6052], ["Si", 0.4994, 0.0016, 0.6043], ["Si", 0.6618, 0.3322, 0.6018], ["Si", 0.8333, 0.6667, 0.6045], ["Si", 0.8289, 0.1621, 0.6049], ["C", 0.1656, 0.6666, 0.5895], ["C", 0.3335, 0.0005, 0.59], ["C", 0.1665, 0.1665, 0.5898], ["C", 0.3315, 0.5004, 0.591], ["C", 0.4995, 0.8348, 0.5907], ["C", 0.4967, 0.3323, 0.5889], ["C", 0.6658, 0.6669, 0.5901], ["C", 0.8328, 0.9991, 0.5898], ["C", 0.6649, 0.166, 0.5897], ["C", 0.832, 0.4988, 0.5901], ["C", 0.999, 0.831, 0.5891], ["C", 0.9987, 0.3324, 0.5912], ["Si", 0.1664, 0.6666, 0.548], ["Si", 0.3335, 0.0003, 0.5483], ["Si", 0.1666, 0.1667, 0.5484], ["Si", 0.3328, 0.5, 0.5486], ["Si", 0.5001, 0.8338, 0.5486], ["Si", 0.4991, 0.333, 0.5477], ["Si", 0.6669, 0.6672, 0.5485], ["Si", 0.8331, 0.9998, 0.5485], ["Si", 0.6663, 0.1661, 0.5481], ["Si", 0.8333, 0.5, 0.5482], ["Si", 0.9995, 0.8329, 0.548], ["Si", 0.9997, 0.3327, 0.5488], ["C", 0.1667, 0.5, 0.5344], ["C", 0.3333, 0.8333, 0.5344], ["C", 0.1667, 1.0, 0.5344], ["C", 0.3333, 0.3333, 0.5344], ["C", 0.5, 0.6667, 0.5344], ["C", 0.5, 0.1667, 0.5344], ["C", 0.6667, 0.5, 0.5344], ["C", 0.8333, 0.8333, 0.5344], ["C", 0.6667, 1.0, 0.5344], ["C", 0.8333, 0.3333, 0.5344], ["C", 0.0, 0.6667, 0.5344], ["C", 0.0, 0.1667, 0.5344], ["Si", 0.1667, 0.5, 0.4927], ["Si", 0.3333, 0.8333, 0.4927], ["Si", 0.1667, 1.0, 0.4927], ["Si", 0.3333, 0.3333, 0.4927], ["Si", 0.5, 0.6667, 0.4927], ["Si", 0.5, 0.1667, 0.4927], ["Si", 0.6667, 0.5, 0.4927], ["Si", 0.8333, 0.8333, 0.4927], ["Si", 0.6667, 1.0, 0.4927], ["Si", 0.8333, 0.3333, 0.4927], ["Si", 0.0, 0.6667, 0.4927], ["Si", 0.0, 0.1667, 0.4927], ["C", 0.1667, 0.6667, 0.4788], ["C", 0.3333, 0.0, 0.4788], ["C", 0.1667, 0.1667, 0.4788], ["C", 0.3333, 0.5, 0.4788], ["C", 0.5, 0.8333, 0.4788], ["C", 0.5, 0.3333, 0.4788], ["C", 0.6667, 0.6667, 0.4788], ["C", 0.8333, 0.0, 0.4788], ["C", 0.6667, 0.1667, 0.4788], ["C", 0.8333, 0.5, 0.4788], ["C", 0.0, 0.8333, 0.4788], ["C", 0.0, 0.3333, 0.4788], ["Si", 0.1667, 0.6667, 0.4372], ["Si", 0.3333, 0.0, 0.4372], ["Si", 0.1667, 0.1667, 0.4372], ["Si", 0.3333, 0.5, 0.4372], ["Si", 0.5, 0.8333, 0.4372], ["Si", 0.5, 0.3333, 0.4372], ["Si", 0.6667, 0.6667, 0.4372], ["Si", 0.8333, 0.0, 0.4372], ["Si", 0.6667, 0.1667, 0.4372], ["Si", 0.8333, 0.5, 0.4372], ["Si", 0.0, 0.8333, 0.4372], ["Si", 0.0, 0.3333, 0.4372], ["C", 1.0, 0.5, 0.4235], ["C", 0.1667, 0.8333, 0.4235], ["C", 0.0, 0.0, 0.4235], ["C", 0.1667, 0.3333, 0.4235], ["C", 0.3333, 0.6667, 0.4235], ["C", 0.3333, 0.1667, 0.4235], ["C", 0.5, 0.5, 0.4235], ["C", 0.6667, 0.8333, 0.4235], ["C", 0.5, 1.0, 0.4235], ["C", 0.6667, 0.3333, 0.4235], ["C", 0.8333, 0.6667, 0.4235], ["C", 0.8333, 0.1667, 0.4235], ["Si", 1.0, 0.5, 0.3818], ["Si", 0.1667, 0.8333, 0.3818], ["Si", 0.0, 0.0, 0.3818], ["Si", 0.1667, 0.3333, 0.3818], ["Si", 0.3333, 0.6667, 0.3818], ["Si", 0.3333, 0.1667, 0.3818], ["Si", 0.5, 0.5, 0.3818], ["Si", 0.6667, 0.8333, 0.3818], ["Si", 0.5, 1.0, 0.3818], ["Si", 0.6667, 0.3333, 0.3818], ["Si", 0.8333, 0.6667, 0.3818], ["Si", 0.8333, 0.1667, 0.3818], ["C", 0.1667, 0.6667, 0.3679], ["C", 0.3333, 0.0, 0.3679], ["C", 0.1667, 0.1667, 0.3679], ["C", 0.3333, 0.5, 0.3679], ["C", 0.5, 0.8333, 0.3679], ["C", 0.5, 0.3333, 0.3679], ["C", 0.6667, 0.6667, 0.3679], ["C", 0.8333, 0.0, 0.3679], ["C", 0.6667, 0.1667, 0.3679], ["C", 0.8333, 0.5, 0.3679], ["C", 0.0, 0.8333, 0.3679], ["C", 0.0, 0.3333, 0.3679], ["H", 0.1667, 0.6667, 0.3443], ["H", 0.3333, 0.0, 0.3443], ["H", 0.1667, 0.1667, 0.3443], ["H", 0.3333, 0.5, 0.3443], ["H", 0.5, 0.8333, 0.3443], ["H", 0.5, 0.3333, 0.3443], ["H", 0.6667, 0.6667, 0.3443], ["H", 0.8333, 0.0, 0.3443], ["H", 0.6667, 0.1667, 0.3443], ["H", 0.8333, 0.5, 0.3443], ["H", 0.0, 0.8333, 0.3443], ["H", 0.0, 0.3333, 0.3443], ["Si", 0.0033, 0.5029, 0.9997], ["Si", 0.1685, 0.8411, 0.9982], ["Si", 0.9979, 0.0024, 0.9983], ["Si", 0.172, 0.335, 0.998], ["Si", 0.333, 0.6676, 0.9993], ["Si", 0.3356, 0.1715, 0.9983], ["Si", 0.5033, 0.5035, 0.0033], ["Si", 0.6678, 0.8334, 0.0024], ["Si", 0.501, 0.9986, 0.0018], ["Si", 0.6677, 0.3337, 0.0003], ["Si", 0.8353, 0.6728, 0.999], ["Si", 0.834, 0.1692, 0.9997], ["C", 0.1672, 0.6705, 0.0131], ["C", 0.3368, 0.0048, 0.0131], ["C", 0.1679, 0.168, 0.0128], ["C", 0.3342, 0.5022, 0.0144], ["C", 0.4992, 0.8322, 0.0143], ["C", 0.5023, 0.3339, 0.0144], ["C", 0.6703, 0.6695, 0.0151], ["C", 0.8334, 0.0038, 0.0141], ["C", 0.6678, 0.1681, 0.014], ["C", 0.8352, 0.5021, 0.0126], ["C", 0.0006, 0.8369, 0.0135], ["C", 0.0024, 0.3349, 0.0122], ["Si", 0.1664, 0.6673, 0.0549], ["Si", 0.3333, 0.0009, 0.0551], ["Si", 0.167, 0.1668, 0.0547], ["Si", 0.3328, 0.5001, 0.0555], ["Si", 0.4992, 0.8326, 0.0559], ["Si", 0.4999, 0.3325, 0.0557], ["Si", 0.6679, 0.6675, 0.0562], ["Si", 0.834, 0.0011, 0.0555], ["Si", 0.6669, 0.167, 0.0557], ["Si", 0.8341, 0.5008, 0.055], ["Si", 0.0002, 0.8341, 0.0549], ["Si", 0.0008, 0.3334, 0.0549], ["C", 0.1667, 0.5, 0.0692], ["C", 0.3333, 0.8333, 0.0692], ["C", 0.1667, 1.0, 0.0692], ["C", 0.3333, 0.3333, 0.0692], ["C", 0.5, 0.6667, 0.0692], ["C", 0.5, 0.1667, 0.0692], ["C", 0.6667, 0.5, 0.0692], ["C", 0.8333, 0.8333, 0.0692], ["C", 0.6667, 1.0, 0.0692], ["C", 0.8333, 0.3333, 0.0692], ["C", 0.0, 0.6667, 0.0692], ["C", 0.0, 0.1667, 0.0692], ["Si", 0.1667, 0.5, 0.1109], ["Si", 0.3333, 0.8333, 0.1109], ["Si", 0.1667, 1.0, 0.1109], ["Si", 0.3333, 0.3333, 0.1109], ["Si", 0.5, 0.6667, 0.1109], ["Si", 0.5, 0.1667, 0.1109], ["Si", 0.6667, 0.5, 0.1109], ["Si", 0.8333, 0.8333, 0.1109], ["Si", 0.6667, 1.0, 0.1109], ["Si", 0.8333, 0.3333, 0.1109], ["Si", 0.0, 0.6667, 0.1109], ["Si", 0.0, 0.1667, 0.1109], ["C", 0.1667, 0.6667, 0.1248], ["C", 0.3333, 0.0, 0.1248], ["C", 0.1667, 0.1667, 0.1248], ["C", 0.3333, 0.5, 0.1248], ["C", 0.5, 0.8333, 0.1248], ["C", 0.5, 0.3333, 0.1248], ["C", 0.6667, 0.6667, 0.1248], ["C", 0.8333, 0.0, 0.1248], ["C", 0.6667, 0.1667, 0.1248], ["C", 0.8333, 0.5, 0.1248], ["C", 0.0, 0.8333, 0.1248], ["C", 0.0, 0.3333, 0.1248], ["Si", 0.1667, 0.6667, 0.1664], ["Si", 0.3333, 0.0, 0.1664], ["Si", 0.1667, 0.1667, 0.1664], ["Si", 0.3333, 0.5, 0.1664], ["Si", 0.5, 0.8333, 0.1664], ["Si", 0.5, 0.3333, 0.1664], ["Si", 0.6667, 0.6667, 0.1664], ["Si", 0.8333, 0.0, 0.1664], ["Si", 0.6667, 0.1667, 0.1664], ["Si", 0.8333, 0.5, 0.1664], ["Si", 0.0, 0.8333, 0.1664], ["Si", 0.0, 0.3333, 0.1664], ["C", 1.0, 0.5, 0.1801], ["C", 0.1667, 0.8333, 0.1801], ["C", 0.0, 0.0, 0.1801], ["C", 0.1667, 0.3333, 0.1801], ["C", 0.3333, 0.6667, 0.1801], ["C", 0.3333, 0.1667, 0.1801], ["C", 0.5, 0.5, 0.1801], ["C", 0.6667, 0.8333, 0.1801], ["C", 0.5, 1.0, 0.1801], ["C", 0.6667, 0.3333, 0.1801], ["C", 0.8333, 0.6667, 0.1801], ["C", 0.8333, 0.1667, 0.1801], ["Si", 1.0, 0.5, 0.2218], ["Si", 0.1667, 0.8333, 0.2218], ["Si", 0.0, 0.0, 0.2218], ["Si", 0.1667, 0.3333, 0.2218], ["Si", 0.3333, 0.6667, 0.2218], ["Si", 0.3333, 0.1667, 0.2218], ["Si", 0.5, 0.5, 0.2218], ["Si", 0.6667, 0.8333, 0.2218], ["Si", 0.5, 1.0, 0.2218], ["Si", 0.6667, 0.3333, 0.2218], ["Si", 0.8333, 0.6667, 0.2218], ["Si", 0.8333, 0.1667, 0.2218], ["C", 0.1667, 0.6667, 0.2357], ["C", 0.3333, 0.0, 0.2357], ["C", 0.1667, 0.1667, 0.2357], ["C", 0.3333, 0.5, 0.2357], ["C", 0.5, 0.8333, 0.2357], ["C", 0.5, 0.3333, 0.2357], ["C", 0.6667, 0.6667, 0.2357], ["C", 0.8333, 0.0, 0.2357], ["C", 0.6667, 0.1667, 0.2357], ["C", 0.8333, 0.5, 0.2357], ["C", 0.0, 0.8333, 0.2357], ["C", 0.0, 0.3333, 0.2357], ["H", 0.1667, 0.6667, 0.2593], ["H", 0.3333, 0.0, 0.2593], ["H", 0.1667, 0.1667, 0.2593], ["H", 0.3333, 0.5, 0.2593], ["H", 0.5, 0.8333, 0.2593], ["H", 0.5, 0.3333, 0.2593], ["H", 0.6667, 0.6667, 0.2593], ["H", 0.8333, 0.0, 0.2593], ["H", 0.6667, 0.1667, 0.2593], ["H", 0.8333, 0.5, 0.2593], ["H", 0.0, 0.8333, 0.2593], ["H", 0.0, 0.3333, 0.2593], ["N", 0.8323, 0.6649, 0.6422], ["Sc", 0.7136, 0.3681, 0.7209], ["O", 0.149, 0.4863, 0.9087], ["N", 0.8388, 0.8361, 0.6919], ["O", 0.8434, 0.5125, 0.9137], ["O", 0.9609, 0.8117, 0.8128], ["Al", 0.9804, 0.829, 0.6653], ["O", 0.6679, 0.8387, 0.9661], ["N", 0.7401, 0.5903, 0.8625], ["N", 0.9819, 0.0007, 0.961], ["Al", 0.6697, 0.9881, 0.9497], ["N", 0.621, 0.1825, 0.9069], ["Al", 0.9094, 0.6496, 0.8837], ["O", 0.6895, 0.5165, 0.7472], ["O", 0.1148, 0.4118, 0.8524], ["Al", 0.4943, 0.3386, 0.6635], ["Al", 0.1561, 0.1559, 0.6617], ["O", 0.4995, 0.0143, 0.6418], ["Al", 0.1798, 0.5055, 0.947], ["Sc", 0.4972, 0.0968, 0.7879], ["Sc", 0.2298, 0.6216, 0.8699], ["O", 0.1207, 0.3672, 0.7677], ["O", 0.0612, 0.5638, 0.7912], ["O", 0.8144, 0.9425, 0.7488], ["O", 0.5759, 0.9974, 0.8603], ["O", 0.008, 0.5164, 0.6405], ["O", 0.167, 0.3216, 0.6415], ["N", 0.8105, 0.3394, 0.6845], ["O", 0.2728, 0.9517, 0.7952], ["Al", 0.7012, 0.0778, 0.8898], ["Sc", 0.2474, 0.2348, 0.8468], ["N", 0.1718, 0.859, 0.9611], ["N", 0.3343, 0.1676, 0.6426], ["N", 0.6958, 0.53, 0.8041], ["Sc", 0.5256, 0.4878, 0.7749], ["Sc", 0.9625, 0.9273, 0.773], ["Sc", 0.6658, 0.4923, 0.9404], ["Al", 0.6309, 0.4105, 0.8358], ["Al", 0.1453, 0.9579, 0.8184], ["O", 0.4955, 0.1518, 0.6877], ["N", 0.3449, 0.1887, 0.9598], ["O", 0.5652, 0.9376, 0.7134], ["Al", 0.1987, 0.253, 0.7758], ["O", 0.5173, 0.9926, 0.9647], ["Sc", 0.6666, 0.6494, 0.7166], ["O", 0.3218, 0.6604, 0.9633], ["O", 0.1747, 0.5117, 0.6851], ["O", 0.3056, 0.6756, 0.8227], ["Al", 0.9307, 0.0053, 0.7157], ["Al", 0.8348, 0.5178, 0.6674], ["O", 0.0132, 0.6782, 0.6842], ["Al", 0.1573, 0.8981, 0.8823], ["Sc", 0.0112, 0.689, 0.9402], ["Sc", 0.5292, 0.8246, 0.8323], ["O", 0.0905, 0.0883, 0.7432], ["N", 0.5049, 0.9114, 0.7881], ["Al", 0.0755, 0.4967, 0.7545], ["N", 0.2382, 0.0349, 0.8522], ["Al", 0.3577, 0.3615, 0.9471], ["O", 0.669, 0.3287, 0.9629], ["N", 0.9931, 0.1439, 0.6877], ["Al", 0.3222, 0.9972, 0.6622], ["Sc", 0.2777, 0.1548, 0.7215], ["O", 0.6908, 0.7984, 0.8235], ["Al", 0.6582, 0.6576, 0.6595], ["Sc", 0.4952, 0.8143, 0.6729], ["Sc", 0.8336, 0.8537, 0.9357], ["Sc", 0.2743, 0.772, 0.7861], ["Al", 0.0712, 0.3206, 0.8873], ["N", 0.503, 0.6402, 0.6881], ["O", 0.4795, 0.4421, 0.916], ["O", 0.5933, 0.1829, 0.7475], ["Sc", 0.8738, 0.5832, 0.774], ["O", 0.7084, 0.9525, 0.9145], ["O", 0.5061, 0.4916, 0.6394], ["O", 0.3188, 0.9933, 0.7347], ["N", 0.8112, 0.1485, 0.6426], ["Sc", 0.4585, 0.1046, 0.9376], ["O", 0.8106, 0.1625, 0.9626], ["Al", 0.8481, 0.9955, 0.6596], ["O", 0.3227, 0.6782, 0.6404], ["O", 0.9024, 0.4562, 0.7441], ["Sc", 0.9835, 0.3191, 0.671], ["O", 0.3133, 0.0139, 0.9053], ["O", 0.991, 0.7775, 0.7524], ["O", 0.3035, 0.8326, 0.684], ["O", 0.3621, 0.2936, 0.7566], ["O", 0.0134, 0.5008, 0.9616], ["O", 0.3006, 0.3771, 0.8074], ["O", 0.6457, 0.3237, 0.6386], ["O", 0.5447, 0.6594, 0.7547], ["Sc", 0.4679, 0.1172, 0.867], ["Sc", 0.1514, 0.0153, 0.9383], ["Al", 0.7784, 0.6988, 0.8271], ["Sc", 0.1507, 0.7992, 0.7199], ["N", 0.1919, 0.3531, 0.9603], ["O", 0.1659, 0.2295, 0.8858], ["O", 0.3237, 0.3146, 0.6873], ["O", 0.5106, 0.4993, 0.9675], ["N", 0.6682, 0.8323, 0.6433], ["Al", 0.4926, 0.0504, 0.72], ["Al", 0.3251, 0.4848, 0.6804], ["Al", 0.1659, 0.6634, 0.6633], ["O", 0.1138, 0.0975, 0.8017], ["O", 0.4634, 0.3512, 0.8562], ["O", 0.8847, 0.2287, 0.8943], ["O", 0.2109, 0.6772, 0.7442], ["N", 0.8257, 0.6713, 0.9609], ["N", 0.0042, 0.9922, 0.6408], ["Al", 0.6734, 0.1932, 0.6597], ["O", 0.1695, 0.9937, 0.6865], ["N", 0.9898, 0.8348, 0.9079], ["Sc", 0.5255, 0.542, 0.8777], ["O", 0.171, 0.8366, 0.6393], ["Sc", 0.8178, 0.3172, 0.928], ["Sc", 0.1697, 0.4675, 0.8111], ["Sc", 0.5996, 0.8653, 0.7531], ["N", 0.0999, 0.7084, 0.8729], ["N", 0.6583, 0.4902, 0.6867], ["O", 0.5762, 0.2249, 0.8269], ["O", 0.4452, 0.6692, 0.8695]]}, "structure_after_r2scan": {"lattice_angstrom": [[9.228, 5.328, 0.0], [-9.228, 5.328, 0.0], [0.0, 0.0, 45.403]], "sites_fractional": [["Si", 0.9983, 0.4986, 0.6034], ["Si", 0.1634, 0.8309, 0.6022], ["Si", 0.9987, 0.9944, 0.603], ["Si", 0.1645, 0.328, 0.6047], ["Si", 0.3301, 0.6662, 0.6038], ["Si", 0.3314, 0.1642, 0.6045], ["Si", 0.4986, 0.4971, 0.6026], ["Si", 0.6646, 0.8316, 0.605], ["Si", 0.497, 0.9983, 0.6038], ["Si", 0.6605, 0.3295, 0.6017], ["Si", 0.8316, 0.6629, 0.6042], ["Si", 0.8266, 0.1603, 0.6045], ["C", 0.1642, 0.6643, 0.5894], ["C", 0.3314, 0.9978, 0.5899], ["C", 0.1656, 0.1644, 0.5898], ["C", 0.3305, 0.4982, 0.591], ["C", 0.4979, 0.8321, 0.5906], ["C", 0.496, 0.3307, 0.589], ["C", 0.6647, 0.6649, 0.59], ["C", 0.8313, 0.9971, 0.5897], ["C", 0.6628, 0.1637, 0.5895], ["C", 0.8306, 0.4957, 0.5899], ["C", 0.9974, 0.8284, 0.5889], ["C", 0.9978, 0.3303, 0.5912], ["Si", 0.1662, 0.6662, 0.548], ["Si", 0.3331, 0.9999, 0.5482], ["Si", 0.1666, 0.1664, 0.5484], ["Si", 0.3326, 0.4996, 0.5485], ["Si", 0.4998, 0.8333, 0.5485], ["Si", 0.4989, 0.3326, 0.5478], ["Si", 0.6667, 0.6669, 0.5484], ["Si", 0.8328, 0.9994, 0.5484], ["Si", 0.6659, 0.1657, 0.548], ["Si", 0.833, 0.4994, 0.5481], ["Si", 0.9992, 0.8323, 0.5479], ["Si", 0.9995, 0.3323, 0.5488], ["C", 0.1667, 0.5, 0.5344], ["C", 0.3333, 0.8333, 0.5344], ["C", 0.1667, 1.0, 0.5344], ["C", 0.3333, 0.3333, 0.5344], ["C", 0.5, 0.6667, 0.5344], ["C", 0.5, 0.1667, 0.5344], ["C", 0.6667, 0.5, 0.5344], ["C", 0.8333, 0.8333, 0.5344], ["C", 0.6667, 1.0, 0.5344], ["C", 0.8333, 0.3333, 0.5344], ["C", 0.0, 0.6667, 0.5344], ["C", 0.0, 0.1667, 0.5344], ["Si", 0.1667, 0.5, 0.4927], ["Si", 0.3333, 0.8333, 0.4927], ["Si", 0.1667, 1.0, 0.4927], ["Si", 0.3333, 0.3333, 0.4927], ["Si", 0.5, 0.6667, 0.4927], ["Si", 0.5, 0.1667, 0.4927], ["Si", 0.6667, 0.5, 0.4927], ["Si", 0.8333, 0.8333, 0.4927], ["Si", 0.6667, 1.0, 0.4927], ["Si", 0.8333, 0.3333, 0.4927], ["Si", 0.0, 0.6667, 0.4927], ["Si", 0.0, 0.1667, 0.4927], ["C", 0.1667, 0.6667, 0.4788], ["C", 0.3333, 0.0, 0.4788], ["C", 0.1667, 0.1667, 0.4788], ["C", 0.3333, 0.5, 0.4788], ["C", 0.5, 0.8333, 0.4788], ["C", 0.5, 0.3333, 0.4788], ["C", 0.6667, 0.6667, 0.4788], ["C", 0.8333, 0.0, 0.4788], ["C", 0.6667, 0.1667, 0.4788], ["C", 0.8333, 0.5, 0.4788], ["C", 0.0, 0.8333, 0.4788], ["C", 0.0, 0.3333, 0.4788], ["Si", 0.1667, 0.6667, 0.4372], ["Si", 0.3333, 0.0, 0.4372], ["Si", 0.1667, 0.1667, 0.4372], ["Si", 0.3333, 0.5, 0.4372], ["Si", 0.5, 0.8333, 0.4372], ["Si", 0.5, 0.3333, 0.4372], ["Si", 0.6667, 0.6667, 0.4372], ["Si", 0.8333, 0.0, 0.4372], ["Si", 0.6667, 0.1667, 0.4372], ["Si", 0.8333, 0.5, 0.4372], ["Si", 0.0, 0.8333, 0.4372], ["Si", 0.0, 0.3333, 0.4372], ["C", 1.0, 0.5, 0.4235], ["C", 0.1667, 0.8333, 0.4235], ["C", 0.0, 0.0, 0.4235], ["C", 0.1667, 0.3333, 0.4235], ["C", 0.3333, 0.6667, 0.4235], ["C", 0.3333, 0.1667, 0.4235], ["C", 0.5, 0.5, 0.4235], ["C", 0.6667, 0.8333, 0.4235], ["C", 0.5, 1.0, 0.4235], ["C", 0.6667, 0.3333, 0.4235], ["C", 0.8333, 0.6667, 0.4235], ["C", 0.8333, 0.1667, 0.4235], ["Si", 1.0, 0.5, 0.3818], ["Si", 0.1667, 0.8333, 0.3818], ["Si", 0.0, 0.0, 0.3818], ["Si", 0.1667, 0.3333, 0.3818], ["Si", 0.3333, 0.6667, 0.3818], ["Si", 0.3333, 0.1667, 0.3818], ["Si", 0.5, 0.5, 0.3818], ["Si", 0.6667, 0.8333, 0.3818], ["Si", 0.5, 1.0, 0.3818], ["Si", 0.6667, 0.3333, 0.3818], ["Si", 0.8333, 0.6667, 0.3818], ["Si", 0.8333, 0.1667, 0.3818], ["C", 0.1667, 0.6667, 0.3679], ["C", 0.3333, 0.0, 0.3679], ["C", 0.1667, 0.1667, 0.3679], ["C", 0.3333, 0.5, 0.3679], ["C", 0.5, 0.8333, 0.3679], ["C", 0.5, 0.3333, 0.3679], ["C", 0.6667, 0.6667, 0.3679], ["C", 0.8333, 0.0, 0.3679], ["C", 0.6667, 0.1667, 0.3679], ["C", 0.8333, 0.5, 0.3679], ["C", 0.0, 0.8333, 0.3679], ["C", 0.0, 0.3333, 0.3679], ["H", 0.1667, 0.6667, 0.3443], ["H", 0.3333, 0.0, 0.3443], ["H", 0.1667, 0.1667, 0.3443], ["H", 0.3333, 0.5, 0.3443], ["H", 0.5, 0.8333, 0.3443], ["H", 0.5, 0.3333, 0.3443], ["H", 0.6667, 0.6667, 0.3443], ["H", 0.8333, 0.0, 0.3443], ["H", 0.6667, 0.1667, 0.3443], ["H", 0.8333, 0.5, 0.3443], ["H", 0.0, 0.8333, 0.3443], ["H", 0.0, 0.3333, 0.3443], ["Si", 0.0033, 0.5039, 1.0], ["Si", 0.1725, 0.8432, 0.9971], ["Si", 0.9979, 0.0017, 0.998], ["Si", 0.1725, 0.3345, 0.998], ["Si", 0.3334, 0.6672, 0.9996], ["Si", 0.3354, 0.1726, 0.9976], ["Si", 0.5036, 0.5036, 0.0033], ["Si", 0.6673, 0.8327, 0.0028], ["Si", 0.5033, 0.9983, 0.0026], ["Si", 0.6688, 0.3346, 0.0008], ["Si", 0.8351, 0.6715, 0.9993], ["Si", 0.8332, 0.1682, 0.9998], ["C", 0.1683, 0.6718, 0.013], ["C", 0.3385, 0.0061, 0.0127], ["C", 0.1675, 0.1672, 0.0126], ["C", 0.3346, 0.5018, 0.0144], ["C", 0.4992, 0.831, 0.015], ["C", 0.502, 0.334, 0.0142], ["C", 0.6702, 0.6692, 0.0152], ["C", 0.8339, 0.0032, 0.0141], ["C", 0.6687, 0.1686, 0.0143], ["C", 0.8359, 0.5026, 0.0132], ["C", 0.0028, 0.8371, 0.0129], ["C", 0.0026, 0.3349, 0.012], ["Si", 0.1666, 0.6679, 0.0548], ["Si", 0.3336, 0.0014, 0.0549], ["Si", 0.1669, 0.1666, 0.0546], ["Si", 0.3329, 0.5001, 0.0555], ["Si", 0.499, 0.832, 0.0561], ["Si", 0.4996, 0.3322, 0.0556], ["Si", 0.6678, 0.6673, 0.0562], ["Si", 0.8341, 0.0011, 0.0555], ["Si", 0.6672, 0.1672, 0.0558], ["Si", 0.8342, 0.501, 0.0552], ["Si", 0.0007, 0.834, 0.0546], ["Si", 0.0006, 0.3332, 0.0548], ["C", 0.1667, 0.5, 0.0692], ["C", 0.3333, 0.8333, 0.0692], ["C", 0.1667, 1.0, 0.0692], ["C", 0.3333, 0.3333, 0.0692], ["C", 0.5, 0.6667, 0.0692], ["C", 0.5, 0.1667, 0.0692], ["C", 0.6667, 0.5, 0.0692], ["C", 0.8333, 0.8333, 0.0692], ["C", 0.6667, 1.0, 0.0692], ["C", 0.8333, 0.3333, 0.0692], ["C", 0.0, 0.6667, 0.0692], ["C", 0.0, 0.1667, 0.0692], ["Si", 0.1667, 0.5, 0.1109], ["Si", 0.3333, 0.8333, 0.1109], ["Si", 0.1667, 1.0, 0.1109], ["Si", 0.3333, 0.3333, 0.1109], ["Si", 0.5, 0.6667, 0.1109], ["Si", 0.5, 0.1667, 0.1109], ["Si", 0.6667, 0.5, 0.1109], ["Si", 0.8333, 0.8333, 0.1109], ["Si", 0.6667, 1.0, 0.1109], ["Si", 0.8333, 0.3333, 0.1109], ["Si", 0.0, 0.6667, 0.1109], ["Si", 0.0, 0.1667, 0.1109], ["C", 0.1667, 0.6667, 0.1248], ["C", 0.3333, 0.0, 0.1248], ["C", 0.1667, 0.1667, 0.1248], ["C", 0.3333, 0.5, 0.1248], ["C", 0.5, 0.8333, 0.1248], ["C", 0.5, 0.3333, 0.1248], ["C", 0.6667, 0.6667, 0.1248], ["C", 0.8333, 0.0, 0.1248], ["C", 0.6667, 0.1667, 0.1248], ["C", 0.8333, 0.5, 0.1248], ["C", 0.0, 0.8333, 0.1248], ["C", 0.0, 0.3333, 0.1248], ["Si", 0.1667, 0.6667, 0.1664], ["Si", 0.3333, 0.0, 0.1664], ["Si", 0.1667, 0.1667, 0.1664], ["Si", 0.3333, 0.5, 0.1664], ["Si", 0.5, 0.8333, 0.1664], ["Si", 0.5, 0.3333, 0.1664], ["Si", 0.6667, 0.6667, 0.1664], ["Si", 0.8333, 0.0, 0.1664], ["Si", 0.6667, 0.1667, 0.1664], ["Si", 0.8333, 0.5, 0.1664], ["Si", 0.0, 0.8333, 0.1664], ["Si", 0.0, 0.3333, 0.1664], ["C", 1.0, 0.5, 0.1801], ["C", 0.1667, 0.8333, 0.1801], ["C", 0.0, 0.0, 0.1801], ["C", 0.1667, 0.3333, 0.1801], ["C", 0.3333, 0.6667, 0.1801], ["C", 0.3333, 0.1667, 0.1801], ["C", 0.5, 0.5, 0.1801], ["C", 0.6667, 0.8333, 0.1801], ["C", 0.5, 1.0, 0.1801], ["C", 0.6667, 0.3333, 0.1801], ["C", 0.8333, 0.6667, 0.1801], ["C", 0.8333, 0.1667, 0.1801], ["Si", 1.0, 0.5, 0.2218], ["Si", 0.1667, 0.8333, 0.2218], ["Si", 0.0, 0.0, 0.2218], ["Si", 0.1667, 0.3333, 0.2218], ["Si", 0.3333, 0.6667, 0.2218], ["Si", 0.3333, 0.1667, 0.2218], ["Si", 0.5, 0.5, 0.2218], ["Si", 0.6667, 0.8333, 0.2218], ["Si", 0.5, 1.0, 0.2218], ["Si", 0.6667, 0.3333, 0.2218], ["Si", 0.8333, 0.6667, 0.2218], ["Si", 0.8333, 0.1667, 0.2218], ["C", 0.1667, 0.6667, 0.2357], ["C", 0.3333, 0.0, 0.2357], ["C", 0.1667, 0.1667, 0.2357], ["C", 0.3333, 0.5, 0.2357], ["C", 0.5, 0.8333, 0.2357], ["C", 0.5, 0.3333, 0.2357], ["C", 0.6667, 0.6667, 0.2357], ["C", 0.8333, 0.0, 0.2357], ["C", 0.6667, 0.1667, 0.2357], ["C", 0.8333, 0.5, 0.2357], ["C", 0.0, 0.8333, 0.2357], ["C", 0.0, 0.3333, 0.2357], ["H", 0.1667, 0.6667, 0.2593], ["H", 0.3333, 0.0, 0.2593], ["H", 0.1667, 0.1667, 0.2593], ["H", 0.3333, 0.5, 0.2593], ["H", 0.5, 0.8333, 0.2593], ["H", 0.5, 0.3333, 0.2593], ["H", 0.6667, 0.6667, 0.2593], ["H", 0.8333, 0.0, 0.2593], ["H", 0.6667, 0.1667, 0.2593], ["H", 0.8333, 0.5, 0.2593], ["H", 0.0, 0.8333, 0.2593], ["H", 0.0, 0.3333, 0.2593], ["N", 0.8308, 0.6582, 0.6419], ["Sc", 0.7042, 0.3474, 0.7204], ["O", 0.1338, 0.4733, 0.9105], ["N", 0.8291, 0.8142, 0.6907], ["O", 0.8383, 0.5028, 0.915], ["O", 0.9404, 0.8004, 0.8122], ["Al", 0.9801, 0.8226, 0.6642], ["O", 0.6669, 0.8369, 0.9667], ["N", 0.7377, 0.5622, 0.8622], ["N", 0.9811, 0.9994, 0.9605], ["Al", 0.6652, 0.9837, 0.9496], ["N", 0.5974, 0.1512, 0.9096], ["Al", 0.9002, 0.6316, 0.8846], ["O", 0.6793, 0.4941, 0.7468], ["O", 0.1167, 0.3743, 0.8565], ["Al", 0.493, 0.338, 0.6622], ["Al", 0.1545, 0.148, 0.6615], ["O", 0.4949, 0.0085, 0.6413], ["Al", 0.1742, 0.5026, 0.9484], ["Sc", 0.4817, 0.0754, 0.7901], ["Sc", 0.2133, 0.6005, 0.8727], ["O", 0.1129, 0.3512, 0.7697], ["O", 0.0442, 0.5388, 0.7931], ["O", 0.7931, 0.9135, 0.7472], ["O", 0.5654, 0.9836, 0.8611], ["O", 0.0055, 0.5121, 0.6402], ["O", 0.1656, 0.3165, 0.6416], ["N", 0.8084, 0.3339, 0.684], ["O", 0.2576, 0.934, 0.7976], ["Al", 0.69, 0.0621, 0.8909], ["Sc", 0.2389, 0.2365, 0.8537], ["N", 0.1879, 0.8672, 0.9594], ["N", 0.335, 0.1642, 0.6427], ["N", 0.6832, 0.5089, 0.8044], ["Sc", 0.5197, 0.4647, 0.7741], ["Sc", 0.9493, 0.9016, 0.7695], ["Sc", 0.6654, 0.4908, 0.9406], ["Al", 0.6169, 0.3937, 0.8375], ["Al", 0.1257, 0.9533, 0.8177], ["O", 0.5011, 0.1381, 0.6884], ["N", 0.34, 0.1874, 0.9583], ["O", 0.5519, 0.9187, 0.7147], ["Al", 0.1922, 0.2426, 0.779], ["O", 0.5174, 0.9861, 0.9661], ["Sc", 0.66, 0.6339, 0.7166], ["O", 0.3205, 0.6575, 0.9635], ["O", 0.1722, 0.5059, 0.6846], ["O", 0.2849, 0.6481, 0.8254], ["Al", 0.9111, 0.9826, 0.7137], ["Al", 0.8316, 0.5111, 0.6671], ["O", 0.0111, 0.67, 0.6841], ["Al", 0.1357, 0.8872, 0.8813], ["Sc", 0.016, 0.6997, 0.94], ["Sc", 0.5057, 0.8006, 0.836], ["O", 0.0686, 0.045, 0.7381], ["N", 0.4871, 0.8863, 0.7902], ["Al", 0.0647, 0.4774, 0.7565], ["N", 0.2048, 0.0307, 0.8524], ["Al", 0.3623, 0.3686, 0.9461], ["O", 0.6759, 0.3363, 0.9639], ["N", 0.9799, 0.1297, 0.687], ["Al", 0.3204, 0.9903, 0.6617], ["Sc", 0.2632, 0.1365, 0.7212], ["O", 0.6463, 0.7362, 0.8356], ["Al", 0.665, 0.6611, 0.6601], ["Sc", 0.4896, 0.8045, 0.6731], ["Sc", 0.8255, 0.8445, 0.9367], ["Sc", 0.2546, 0.7502, 0.7891], ["Al", 0.0581, 0.3004, 0.8931], ["N", 0.4992, 0.632, 0.6883], ["O", 0.485, 0.457, 0.915], ["O", 0.5792, 0.1629, 0.7493], ["Sc", 0.8588, 0.5561, 0.7744], ["O", 0.7017, 0.9383, 0.9148], ["O", 0.5061, 0.491, 0.6394], ["O", 0.3065, 0.9763, 0.7345], ["N", 0.8069, 0.1458, 0.6421], ["Sc", 0.3978, 0.0411, 0.941], ["O", 0.8072, 0.1576, 0.9626], ["Al", 0.8444, 0.9955, 0.6574], ["O", 0.3199, 0.6738, 0.6402], ["O", 0.8916, 0.4301, 0.745], ["Sc", 0.9804, 0.312, 0.6709], ["O", 0.2929, 0.0031, 0.9032], ["O", 0.9807, 0.7464, 0.7525], ["O", 0.2988, 0.8241, 0.6838], ["O", 0.343, 0.2716, 0.7578], ["O", 0.0141, 0.5057, 0.9624], ["O", 0.2771, 0.348, 0.8115], ["O", 0.6432, 0.319, 0.6385], ["O", 0.5348, 0.6374, 0.7558], ["Sc", 0.4613, 0.1016, 0.8711], ["Sc", 0.1393, 0.0584, 0.932], ["Al", 0.7685, 0.6748, 0.8284], ["Sc", 0.1421, 0.7789, 0.7208], ["N", 0.192, 0.3502, 0.9601], ["O", 0.1525, 0.2061, 0.8972], ["O", 0.3162, 0.3057, 0.6875], ["O", 0.5115, 0.4987, 0.9675], ["N", 0.6667, 0.8297, 0.6432], ["Al", 0.4823, 0.0337, 0.7211], ["Al", 0.3207, 0.4764, 0.6798], ["Al", 0.1624, 0.6568, 0.6628], ["O", 0.0874, 0.0723, 0.7963], ["O", 0.4538, 0.3552, 0.8579], ["O", 0.8702, 0.216, 0.8953], ["O", 0.2008, 0.6587, 0.7467], ["N", 0.8265, 0.6709, 0.9612], ["N", 0.0014, 0.9871, 0.6404], ["Al", 0.6672, 0.186, 0.6598], ["O", 0.1684, 0.989, 0.6848], ["N", 0.9723, 0.8261, 0.9069], ["Sc", 0.5362, 0.5594, 0.876], ["O", 0.1665, 0.8314, 0.6392], ["Sc", 0.7946, 0.3013, 0.9298], ["Sc", 0.1505, 0.4412, 0.8143], ["Sc", 0.5785, 0.8395, 0.7536], ["N", 0.0932, 0.6986, 0.8747], ["N", 0.6535, 0.4793, 0.6865], ["O", 0.555, 0.2067, 0.8294], ["O", 0.4242, 0.6647, 0.8741]]}, "definitions": "The barrier for holes is the channel's valence edge less the insulator's, and that for electrons is the insulator's conduction edge less the channel's. By our own rule, the glass's valence edge passes over one filled level for every 20 anions, which in oxides usually puts it 0.2 to 0.7 eV under the highest, and with nitrogen can put it further. Its conduction edge passes over up to as many empty levels that are spread over fewer than ten atoms.", "run_times": ["r²SCAN and HSE06 on the channel's crystal (8 atoms): 8 s on 16 vCPUs (Intel Xeon).", "melt, quench and vibrations of the glass with PET-MAD, 6 runs (120 atoms): 1,239 to 2,184 s each on 4 vCPUs (AMD EPYC, Intel Xeon).", "r²SCAN relaxation of the glass in the DFT code, 6 runs (120 atoms): 134 to 387 s each on 16 vCPUs (AMD EPYC).", "levels of the glass in the DFT code, once with HSE06 and twice with dielectric-dependent PBE0, 6 runs (120 atoms): 192 to 407 s each on 16 vCPUs (AMD EPYC).", "melt and quench of the insulator on the channel with PET-MAD, 10 runs (289 atoms): 749 to 1,303 s each on 16 vCPUs (AMD EPYC, Intel Xeon).", "r²SCAN relaxation of the stack in the DFT code, 10 runs (385 atoms): 165 to 836 s each on 16 vCPUs (AMD EPYC, Intel Xeon)."]}